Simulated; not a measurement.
{"formula": "BaCaLaBiO6", "space_group": "P4_2/nnm", "property": "effective masses", "method": {"name": "r²SCAN without spin–orbit coupling or phonons, as the bare bands' conductivity masses, averaged over each edge's carriers at 300 K", "program": "The DFT code and BoltzTraP2 26.3.1", "known_error": "We have no test on bands as narrow as its holes', whose masses depend strongly on the functional, and whose real carriers often hop as small polarons, while in our tests the electrons' masses of 12 semiconductors were 8% off HSE06's."}, "notes": ["A carrier's mass is the harmonic mean over directions.", "The distance to the next band is the least at one k-point, among the states within 0.1 eV of the edge.", "Spin–orbit coupling on its heavy atoms can change the masses markedly.", "The remaining notes are on the crystal's structure and ground state.", "The gap in r²SCAN is typically 20 to 30% too narrow, by our tests."], "caution": "The crystal's structure or ground state is in some doubt; see the notes after the results.", "structure": {"origin_choice": 2, "cell": {"a": 8.547, "c": 8.425}, "sites": [["Ba", "4c", 0.25, 0.25, 0.25], ["Ca", "4e", 0, 0, 0.5], ["La", "2a", 0.25, 0.75, 0.25], ["La", "2b", 0.75, 0.25, 0.25], ["Bi", "4f", 0, 0, 0], ["O", "8m", 0.0527, 0.9473, 0.2379], ["O", "16n", 0.0079, 0.7392, 0.5552]], "relaxed_in": "r²SCAN", "starting_structure": "a calculated one from the Materials Project"}, "values": {"electron_mass_mₑ": 0.82, "electron_masses_by_direction_mₑ": {"in the ab plane": 0.76, "along c": 0.97}, "electron_density_of_states_mass_mₑ": 0.94, "effective_density_of_conduction_states_at_300_K_per_cm3": 2.3e+19, "conduction_bottom_at": "Γ", "distance_to_the_next_conduction_band_eV": 0.0, "hole_mass_mₑ": 3.5, "hole_masses_by_direction_mₑ": {"in the ab plane": 2.5, "along c": 18}, "hole_density_of_states_mass_mₑ": 6.5, "effective_density_of_valence_states_at_300_K_per_cm3": 4.1e+20, "valence_top_at": "A", "distance_to_the_next_valence_band_eV": 0.0}, "ground_state": {"method": "r²SCAN", "program": "dft", "energy_above_hull_meV_per_atom": 17, "magnetic_order": "none"}, "notes_on_the_results": {"notes": ["Two bands meet at the valence top, to within 5 meV.", "The remaining notes are on the crystal's structure and ground state.", "The crystal's relaxation began in space group Pnnn with 40 atoms in the primitive cell, and ended within 0.03 Å of the higher symmetry of space group P4_2/nnm.", "Learned potentials relaxed some other structures of this formula and put them higher, and DFT didn't calculate them, so one may still be lower."]}, "run_times": {"this_property": ["r²SCAN single point with band energies, 6 runs (40 atoms, 3×3×3 k-mesh): from 14 s (bands at 9 k-points) to 1.7 min (bands at 320 k-points) on 16 vCPUs (AMD EPYC), summing to 6.0 min.", "BoltzTraP2, band interpolation and Boltzmann transport (40 atoms, 18 bands, 405 irreducible k-points): 10 s on 4 vCPUs (Intel Xeon).", "Together these used 97 vCPU-minutes."]}}